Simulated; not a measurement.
{"formula": "NiZrTeO6", "space_group": "P-31c", "property": "phonon spectrum", "method": {"name": "harmonic phonons by finite displacements in r²SCAN+U", "program": "The DFT code for the forces and phonopy 4.13 for the interpolation, with our own scripts for the force constants and sums", "known_error": "In our tests of r²SCAN on magnetic insulators, mostly with a U, the highest optical frequency at Γ, without any longitudinal shift, was typically 1% from the measured one and at worst 35% (17 crystals), and the entropy, which lacks the spins' part, up to 22% too low (4)."}, "notes": ["The force constants are from frozen waves at 4 distinct wavevectors, on a superlattice that is at least 10 Å across.", "The LO–TO splitting is from Born charges and ε∞ found by perturbation theory with PBEsol+U, on the crystal as relaxed in PBEsol+U, with a U of 6.2 eV on Ni, so the longitudinal modes and the highest frequency are less sure than the rest.", "The optical frequencies at Γ are without the shift of the longitudinal modes.", "The sums over the modes are given whether or not the crystal survives to each temperature, and leave out anharmonicity, thermal expansion and the spins' part.", "An instability between the calculated wavevectors could be missed, as could a weak one to a uniform strain.", "The Debye temperature is that of a Debye spectrum with the same mean frequency, and can lie far from the usual one, which rests on the sound waves.", "The dispersion's lines are in the reciprocal axes of the conventional cell, and run from Γ up to the wave that doubles the primitive cell. A point with * is interpolated, which is least sure for the lowest branches, and can make a real mode imaginary. At ζ = 0 the longitudinal modes have their shift for that direction.", "The values leave out spin–orbit coupling.", "The remaining notes are on the crystal's structure and ground state.", "In our tests on oxides of divalent Mn or Ni, the gap in r²SCAN with a U was mostly too narrow, by up to 1.8 eV.", "r²SCAN+U can choose the wrong magnetic order, or give one to a crystal that really has none."], "values": {"has_imaginary_modes": false, "highest_frequency_cm-1": 706, "optical_frequencies_at_gamma_cm-1": [48, 79, 82, 82, 147, 152, 152, 171, 173, 173, 191, 218, 218, 247, 264, 264, 283, 283, 307, 307, 308, 345, 345, 364, 364, 370, 407, 457, 457, 472, 472, 490, 494, 494, 502, 519, 519, 566, 566, 568, 568, 572, 619, 619, 623, 628, 637, 637, 664, 672, 691], "highest_longitudinal_frequency_at_gamma_cm-1": 706, "frequencies_at_zone_boundary_cm-1": {"M": [48, 74, 91, 92, 119, 120, 140, 145, 150, 161, 161, 177, 179, 193, 215, 234, 239, 247, 247, 268, 284, 285, 287, 311, 329, 337, 339, 369, 396, 414, 452, 476, 486, 489, 494, 502, 508, 516, 528, 546, 570, 576, 578, 579, 595, 603, 622, 631, 648, 665, 666, 672, 678, 703], "A": [53, 53, 53, 53, 74, 74, 96, 96, 165, 165, 165, 165, 206, 206, 241, 241, 241, 241, 275, 275, 291, 291, 291, 291, 357, 357, 357, 357, 393, 393, 464, 464, 464, 464, 508, 508, 508, 508, 517, 517, 564, 564, 564, 564, 627, 627, 629, 629, 629, 629, 667, 667, 687, 687], "L": [67, 67, 89, 89, 118, 118, 150, 150, 154, 154, 159, 159, 186, 186, 224, 224, 243, 243, 258, 258, 292, 292, 298, 298, 327, 327, 355, 355, 406, 406, 463, 463, 487, 487, 498, 498, 518, 518, 533, 533, 560, 560, 588, 588, 610, 610, 617, 617, 657, 657, 671, 671, 688, 688]}, "dispersion_cm-1": {"(ζ, 0, 0)": {"ζ = 0": [0, 0, 0, 48, 79, 82, 82, 147, 152, 153, 171, 173, 178, 191, 218, 220, 247, 264, 264, 283, 307, 307, 308, 309, 345, 364, 364, 366, 370, 407, 457, 472, 472, 490, 493, 493, 502, 506, 519, 563, 566, 566, 568, 572, 617, 619, 619, 623, 628, 637, 664, 672, 691, 706], "ζ = 1/4*": [39, 57, 64, 87, 94, 122, 122, 129, 156, 160, 163, 167, 170, 179, 217, 229, 240, 257, 259, 283, 284, 299, 308, 313, 340, 340, 352, 368, 400, 405, 448, 466, 481, 489, 500, 502, 504, 511, 519, 556, 565, 573, 574, 583, 589, 618, 620, 631, 640, 646, 671, 676, 678, 705], "ζ = 1/2": [48, 74, 91, 92, 119, 120, 140, 145, 150, 161, 161, 177, 179, 193, 215, 234, 239, 247, 247, 268, 284, 285, 287, 311, 329, 337, 339, 369, 396, 414, 452, 476, 486, 489, 494, 502, 508, 516, 528, 546, 570, 576, 578, 579, 595, 603, 622, 631, 648, 665, 666, 672, 678, 703]}, "(ζ, ζ, 0)": {"ζ = 0": [0, 0, 0, 48, 79, 82, 82, 147, 152, 153, 171, 173, 178, 191, 218, 220, 247, 264, 264, 283, 307, 307, 308, 309, 345, 364, 364, 366, 370, 407, 457, 472, 472, 490, 493, 493, 502, 506, 519, 563, 566, 566, 568, 572, 617, 619, 619, 623, 628, 637, 664, 672, 691, 706], "ζ = 1/3*": [73, 73, 103, 104, 124, 124, 142, 142, 150, 151, 168, 168, 190, 190, 218, 233, 233, 250, 256, 256, 278, 278, 291, 314, 331, 331, 360, 360, 390, 409, 466, 468, 468, 484, 505, 505, 507, 521, 532, 532, 576, 579, 579, 586, 592, 592, 621, 621, 665, 670, 670, 681, 681, 685], "ζ = 1/2": [48, 74, 91, 92, 119, 120, 140, 145, 150, 161, 161, 177, 179, 193, 215, 234, 239, 247, 247, 268, 284, 285, 287, 311, 329, 337, 339, 369, 396, 414, 452, 476, 486, 489, 494, 502, 508, 516, 528, 546, 570, 576, 578, 579, 595, 603, 622, 631, 648, 665, 666, 672, 678, 703]}, "(0, 0, ζ)": {"ζ = 0": [0, 0, 0, 48, 82, 82, 93, 147, 152, 152, 173, 173, 191, 214, 218, 218, 249, 264, 264, 283, 283, 307, 307, 308, 345, 345, 364, 364, 370, 407, 457, 457, 472, 472, 493, 493, 502, 519, 519, 532, 566, 566, 568, 568, 619, 619, 623, 628, 637, 637, 664, 669, 672, 691], "ζ = 1/4*": [28, 28, 50, 58, 73, 73, 89, 131, 157, 157, 171, 171, 198, 212, 224, 224, 256, 258, 258, 285, 285, 297, 301, 301, 350, 350, 363, 363, 378, 403, 459, 459, 470, 470, 498, 498, 506, 517, 517, 528, 565, 565, 566, 566, 622, 622, 624, 628, 635, 635, 664, 671, 677, 691], "ζ = 1/2": [53, 53, 53, 53, 74, 74, 96, 96, 165, 165, 165, 165, 206, 206, 241, 241, 241, 241, 275, 275, 291, 291, 291, 291, 357, 357, 357, 357, 393, 393, 464, 464, 464, 464, 508, 508, 508, 508, 517, 517, 564, 564, 564, 564, 627, 627, 629, 629, 629, 629, 667, 667, 687, 687]}}, "density_of_states": {"bin_width_cm-1": 40, "percent_of_modes": [0, 5, 6, 8, 7, 5, 7, 7, 5, 3, 2, 4, 11, 4, 8, 7, 8, 3]}, "mean_frequency_cm-1": 378, "mean_frequency_by_element_cm-1": {"Ni": 165, "Zr": 207, "Te": 252, "O": 462}, "debye_temperature_of_the_mean_frequency_K": 724, "widest_gap_cm-1": 33, "branch_groups": [{"branches": 30, "range_cm-1": [0, 415], "kinetic_energy_percent": {"O": 46, "Ni": 20, "Zr": 18, "Te": 16}}, {"branches": 24, "range_cm-1": [448, 706], "kinetic_energy_percent": {"O": 92}}], "zero_point_energy_meV_per_atom": 70.2, "vibrational_free_energy_meV_per_atom": {"50 K": 70, "100 K": 69, "200 K": 60, "298 K": 45, "600 K": -38, "1000 K": -202}, "vibrational_entropy_J_per_K_mol_atoms": {"50 K": 1.3, "100 K": 4.5, "200 K": 11.8, "298 K": 18.4, "600 K": 33.1, "1000 K": 45.2}, "isochoric_heat_capacity_J_per_K_mol_atoms": {"50 K": 2.7, "100 K": 7.1, "200 K": 14.3, "298 K": 18.5, "600 K": 23.0, "1000 K": 24.2}, "isochoric_specific_heat_at_298_K_J_per_g_K": 0.446, "mean_on_site_force_constant_N_per_m": {"Ni": 105, "Zr": 346, "Te": 731, "O": 226}, "rms_displacement_along_one_axis_at_298_K_Å": {"Ni": 0.082, "Zr": 0.089, "Te": 0.061, "O": 0.079}, "rms_displacement_along_one_axis_at_0_K_Å": {"Ni": 0.044, "Zr": 0.039, "Te": 0.029, "O": 0.054}, "rms_displacement_by_axis_at_298_K_Å": {"Ni": {"c": 0.081, "perpendicular to c": 0.082}, "Zr": {"c": 0.124, "perpendicular to c": 0.064}, "Te": {"c": 0.066, "perpendicular to c": 0.058}, "O": {"c": 0.08, "perpendicular to c": 0.078}}}, "structure": {"cell": {"a": 5.272, "c": 8.773}, "sites": [["Ni", "2b", 0, 0, 0], ["Zr", "2c", "1/3", "2/3", 0.25], ["Te", "2d", "2/3", "1/3", 0.25], ["O", "12i", 0.0247, 0.36, 0.6303]], "relaxed_in": "r²SCAN+U (U = 2.4 eV on Ni)", "starting_structure": "a calculated one from the Alexandria database"}, "ground_state": {"method": "r²SCAN+U", "program": "dft", "energy_above_hull_meV_per_atom": 141, "magnetic_order": "antiferromagnetic"}, "notes_on_the_results": {"notes": ["The zone's boundary is listed only where a wave doubles the cell. The softest mode there has 71% of its kinetic energy on Zr, 16% on Ni and 11% on O, and moves the atoms mostly along c. Zr moves furthest.", "The forces are those of its calculated antiferromagnetic order at 0 K."]}, "run_times": {"this_property": ["r²SCAN+U single point (18 atoms, 96 k-points, spin-polarised): 58 s on 4 vCPUs (Intel Xeon).", "r²SCAN+U single point, 47 runs (spin-polarised): from 16 s (18 atoms, 96 k-points) to 1.7 min (36 atoms, 48 k-points) on 16 vCPUs, summing to 41 min.", "PBEsol+U single point (18 atoms, 48 k-points, spin-polarised): 16 s on 4 vCPUs (Intel Xeon).", "PBEsol+U single point (18 atoms, 245 k-points, spin-polarised): 17 s on 16 vCPUs (Intel Xeon).", "PBEsol+U relaxation (18 atoms, 48 k-points, spin-polarised, 5 steps): 13 s on 16 vCPUs (Intel Xeon).", "PBEsol+U single point with band energies, 3 runs (18 atoms, 245 k-points, spin-polarised): from 12 s (bands at 73 k-points) to 21 s (bands at 21 k-points) on 16 vCPUs, summing to 51 s.", "PBEsol+U DFPT permittivity and Born charges with their ground state (18 atoms, 75 k-points, further k-points of its own for the field's response, spin-polarised): 63 s on 16 vCPUs (Intel Xeon).", "phonopy, phonon spectrum and thermal properties from given force constants (18 atoms): 5 s on 4 vCPUs (AMD EPYC).", "phonopy, phonon density of states from given force constants (18 atoms): 5 s on 4 vCPUs (AMD EPYC).", "phonopy, phonon dispersion from given force constants (18 atoms): 1 s on 4 vCPUs (AMD EPYC).", "Together these used 12 vCPU-hours."]}}